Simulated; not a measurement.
{"formula": "CuGeS3", "space_group": "P2_1/m", "property": "lattice thermal conductivity", "of": {"temperature_K": 600}, "method": {"name": "the phonons' Boltzmann equation with three-phonon, four-phonon and isotope scattering but none by electrons, and wave-like tunnelling between branches, on forces from r²SCAN+rVV10", "program": "The DFT code, phono3py 4.13 and FourPhonon 1.3, with our own scripts for the force constants", "known_error": "In our test on six metals, against the lattice's part in published calculations that have the electrons' scattering, three came within 15% and three were about 2 to 4 times too high, and four carbides and nitrides that we checked for their high values were 4 to 9 times too high."}, "notes": ["The crystal is taken as perfectly ordered, and any mixing of its elements on one kind of site, as in a solid solution, would usually lower the conductivity, and greatly if their masses differ widely.", "The conductivity is a mean over directions, for the perfect lattice as it is at 0 K, whether or not that survives to this temperature.", "The force constants were fitted to the forces in 142 randomly displaced supercells, without the long-range forces of Born charges, which need a gap.", "Across weak bonds the value is the least sure: in three layered crystals, other random supercells moved it by 11 to 24%, and the ratio of the best direction to the worst by up to 37%.", "The strongest bonds set the cubic forces' share, which says little of a loosely held atom.", "The carriers' medians are weighted by the heat that each mode carries, and that of the free path needn't be the product of the other two. These medians follow whichever modes still carry the heat, so more scattering can raise them.", "The carriers' speed along a direction is only its part that way, and the figures that name no direction are of the mean.", "Branches are counted from the lowest at each wavevector.", "The phonons' mesh has 1,071 wavevectors, and a listed mode's share of the heat is that of all its equivalent wavevectors together. The modes nearest Γ also stand for the longer waves that the mesh misses, so their shares, and those of the lowest frequencies, depend on the mesh. The four-phonon rates are sampled at random, so the lifetime and share of a mode that is scattered mostly that way can be far off.", "Tunnelling between branches is in the conductivity, and is left out of the shares of the heat and of the medians.", "An element's sites are numbered in the order in which the structure lists them.", "The heat capacity and the diffusivity too are the vibrations' alone.", "The supercells' electrons are smeared by 0.2 eV, which weakens any anomaly that comes from the Fermi surface.", "Wavevectors q are in the reciprocal axes of the conventional cell."], "caution": "Some of these results are doubtful; see the notes after them.", "structure": {"cell": {"a": 6.501, "b": 3.422, "c": 9.351, "beta": 99.45}, "sites": [["Cu", "2e", 0.1761, 0.25, 0.175], ["Ge", "2e", 0.2982, 0.25, 0.695], ["S", "2e", 0.06, 0.25, 0.843], ["S", "2e", 0.6001, 0.25, 0.8462], ["S", "2e", 0.7408, 0.25, 0.4592]], "relaxed_in": "r²SCAN+rVV10", "starting_structure": "a calculated one from the Alexandria database"}, "values": {"conductivity_W_per_m_K": 2.8, "conductivity_by_axis_W_per_m_K": {"a": 2.2, "b": 5.8, "c": 0.48}, "principal_conductivities_W_per_m_K": [0.43, 2.2, 5.8], "isotopically_pure_conductivity_W_per_m_K": 2.9, "conductivity_in_100_nm_grains_W_per_m_K": 2.3, "conductivity_by_axis_within_one_100_nm_grain_W_per_m_K": {"a": 1.8, "b": 4.9, "c": 0.35}, "frequency_below_which_heat_is_carried_in_100_nm_grains_cm-1": {"50%": 74, "90%": 145}, "percent_of_heat_by_the_lowest_three_branches_in_100_nm_grains": 39, "lattice_thermal_diffusivity_mm2_per_s": 1.4, "isochoric_heat_capacity_MJ_per_m3_K": 1.96, "heat_carriers": {"median_free_path_nm": 10, "median_speed_km_per_s": 2.5, "median_lifetime_ps": 3.8, "percent_of_heat_capacity_that_carries_half_the_heat": 2.5}, "heat_carriers_along_the_best_direction": {"median_speed_km_per_s": 2.2, "median_lifetime_ps": 3.2, "percent_of_heat_capacity_that_carries_half_the_heat": 2.6}, "heat_carriers_along_the_worst_direction": {"median_speed_km_per_s": 1.4, "median_lifetime_ps": 13, "percent_of_heat_capacity_that_carries_half_the_heat": 0.11}, "frequency_below_which_heat_is_carried_cm-1": {"50%": 65, "90%": 134}, "percent_of_heat_by_frequency_cm-1": {"0 to 25": 10, "25 to 50": 28, "50 to 75": 20, "75 to 100": 20, "100 to 125": 10, "125 to 150": 5, "150 to 175": 1, "175 to 200": 0, "200 to 225": 0, "over 225": 5}, "percent_of_heat_by_branch": {"1": 10, "2": 18, "3": 19, "4": 7, "5": 8, "6": 9, "7 to 30": 29}, "modes_that_carry_the_most_heat": [{"branch": 3, "at": "q = (0, 1/17, 1/7)", "equivalent_wavevectors": 4, "frequency_cm-1": 38, "speed_km_per_s": 5.5, "lifetime_ps": 19, "percent_of_heat": 2.7}, {"branch": 3, "at": "q = (0, 1/17, 0)", "equivalent_wavevectors": 2, "frequency_cm-1": 36, "speed_km_per_s": 5.8, "lifetime_ps": 25, "percent_of_heat": 2.5}, {"branch": 2, "at": "q = (1/9, 1/17, 0)", "equivalent_wavevectors": 4, "frequency_cm-1": 30, "speed_km_per_s": 3.6, "lifetime_ps": 31, "percent_of_heat": 1.9}, {"branch": 3, "at": "q = (1/9, 0, 0)", "equivalent_wavevectors": 2, "frequency_cm-1": 31, "speed_km_per_s": 5.0, "lifetime_ps": 22, "percent_of_heat": 1.6}, {"branch": 2, "at": "q = (1/9, 1/17, −1/7)", "equivalent_wavevectors": 4, "frequency_cm-1": 31, "speed_km_per_s": 3.5, "lifetime_ps": 27, "percent_of_heat": 1.5}, {"branch": 2, "at": "q = (0, 1/17, 0)", "equivalent_wavevectors": 2, "frequency_cm-1": 16, "speed_km_per_s": 2.7, "lifetime_ps": 53, "percent_of_heat": 1.2}, {"branch": 2, "at": "q = (1/9, 0, 0)", "equivalent_wavevectors": 2, "frequency_cm-1": 16, "speed_km_per_s": 2.7, "lifetime_ps": 55, "percent_of_heat": 1.2}, {"branch": 3, "at": "q = (1/9, 1/17, 0)", "equivalent_wavevectors": 4, "frequency_cm-1": 42, "speed_km_per_s": 4.5, "lifetime_ps": 9.6, "percent_of_heat": 1.0}], "heat_capacity_weighted_anharmonic_linewidth_percent_of_frequency": 4.0, "cubic_forces_at_classical_thermal_displacements_percent_of_harmonic": 27, "four_phonon_percent_of_heat_carrying_phonons_scattering": 19, "tunnelling_percent_of_conductivity": 6}, "ground_state": {"method": "r²SCAN+rVV10", "program": "dft", "energy_above_hull_meV_per_atom": 99, "magnetic_order": "none"}, "notes_on_the_results": {"notes": ["The direction of the lowest principal value lies along the normal to a and b.", "In r²SCAN+rVV10 the crystal has no gap, or one of under 0.1 eV. Heat that electrons carry, which is most of a good metal's, is left out, and so is their scattering of phonons. In our test, InAs, InSb and black phosphorus, whose calculated gaps are under 0.1 eV, came within 13% of their measured conductivities. Cu, TiC and θ-TaN came within 15% of the lattice's part in published calculations that have that scattering, but W was 4 times as high. Al was about 2 to 3.5 times as high as published even without it. TiN, HfN, TaC and NbC, which were checked for their high values, were 4 to 9 times as high as published lattice parts.", "The conductivity would be 28% higher without four-phonon scattering, and 7% lower in the relaxation-time approximation.", "Our own correction for the longest sound waves, which phono3py's mesh samples poorly, gives 8% of the conductivity.", "The grains' walls are taken to scatter every phonon. The conductivity in grains includes 0.18 W/(m K) of tunnelling, which was calculated again with the walls' scattering added to the modes' widths. The values by axis within one grain include tunnelling.", "Tunnelling isn't calculated again for the mean values without four-phonon scattering and with one isotope of each element, but is held at 0.18 W/(m K).", "By the fitted force constants, the lowest optical mode at Γ is 42 cm⁻¹, moving the atoms mostly along b, with 41% of its kinetic energy on S (15% on S2 and 15% on S1), 32% on Cu and 27% on Ge; and the lowest mode of the waves that double the cell, at q = (0, 0, 1/2), is 25 cm⁻¹, moving the atoms mostly along b, with 42% of its kinetic energy on S (16% on S2 and 16% on S1), 32% on Cu and 26% on Ge. Under 40 cm⁻¹ the fit can be off by tens of cm⁻¹, and can hide a weak instability. A mode can be low because its atoms are heavy, so these shares needn't show which atom is held most loosely.", "At 600 K its phonons are strongly damped. Heat then also shifts their frequencies, which is left out, and can change the value by a third or more.", "A separate calculation of its harmonic spectrum, by frozen waves, found no imaginary mode at its own wavevectors.", "The remaining notes are on the crystal's structure and ground state.", "The crystal's relaxation moved far from the starting structure."]}, "run_times": {"this_property": ["Drawing of randomly displaced supercells: 1 s on 4 vCPUs (AMD EPYC).", "r²SCAN+rVV10 single point, 146 runs: from 10 s (30 atoms, 36 k-points) to 46 s (50 atoms, 48 k-points) on 16 vCPUs, summing to 49 min.", "phono3py and FourPhonon, phonon Boltzmann transport with three-phonon scattering and randomly sampled four-phonon processes, after a fit of force constants to given forces (10 atoms, 1,071 three-phonon q-points): 7.4 min on 16 vCPUs (AMD EPYC).", "Together these used 15 vCPU-hours."]}}